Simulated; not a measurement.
{"formula": "YFe3Ge2", "space_group": "C2/m", "property": "electric field gradients and quadrupole couplings", "method": {"name": "r²SCAN", "program": "dft", "known_error": "In our tests on 74 crystals, none a known magnet or with a U, 83 quadrupole couplings lay typically 10% from the measured ones, but small ones can be far off, and in four salts with nearly degenerate d orbitals Fe's Mössbauer splittings were mostly 1.6 to 3 times too large."}, "notes": ["The gradients are for atoms at rest. Vzz is the tensor's principal value of largest size. A coupling is the size of eQVzz/h, for the isotope's tabulated quadrupole moment Q (Stone, IAEA, INDC(NDS)-0833, 2021). A site's number counts its element's sites in the structure's order.", "At Y, Fe1, Fe2 and Fe3, a coarser mesh of k-points may change the gradient by up to a quarter, or by 0.04 × 10²¹ V/m² where it is small.", "The gradients are those of the magnetic state, whose order, uneven filling of the orbitals or slight distortion can give a site a gradient or an asymmetry that the structure's symmetry forbids. Where it makes a site's atoms differ, the largest is given. An NQR line leaves out the hyperfine field of that order, which would split it.", "The remaining notes are on the crystal's structure and ground state.", "r²SCAN puts the magnetic metals Cr, Fe and Co too low in energy beside many of their compounds, so one that has been made can seem unstable, most of all where that element is among its competing phases.", "r²SCAN can give a metal moments that are too large, or that the real one lacks, and can choose the wrong order."], "caution": "Some of these results are doubtful; see the notes after them.", "structure": {"cell": {"a": 13.495, "b": 4.022, "c": 7.773, "beta": 115.02}, "sites": [["Y", "4i", 0.1542, 0, 0.0669], ["Fe", "4i", 0.0386, 0, 0.3728], ["Fe", "4i", 0.3137, 0, 0.5309], ["Fe", "4i", 0.4227, 0, 0.3471], ["Ge", "4i", 0.1871, 0, 0.6978], ["Ge", "4i", 0.4759, 0, 0.832]], "relaxed_in": "r²SCAN", "starting_structure": "a calculated one from the Alexandria database"}, "values": {"sites": {"Y": {"Vzz_1e21_V_per_m2": -1.72, "asymmetry": 0.08}, "Fe1": {"Vzz_1e21_V_per_m2": -3.4, "asymmetry": 0.94}, "Fe2": {"Vzz_1e21_V_per_m2": 3.05, "asymmetry": 0.01}, "Fe3": {"Vzz_1e21_V_per_m2": 1.67, "asymmetry": 0.44}, "Ge1": {"Vzz_1e21_V_per_m2": 5.52, "asymmetry": 0.12, "Vzz_axis": "at 58° to its shortest bond (to Fe)", "isotope": "73Ge", "quadrupole_coupling_size_MHz": 26.2, "highest_NQR_line_MHz": 4.35}, "Ge2": {"Vzz_1e21_V_per_m2": 4.81, "asymmetry": 0.2, "Vzz_axis": "at 60° to its shortest bond (to Fe)", "isotope": "73Ge", "quadrupole_coupling_size_MHz": 22.8, "highest_NQR_line_MHz": 3.78}}}, "ground_state": {"method": "r²SCAN", "program": "dft", "energy_above_hull_meV_per_atom": 22, "magnetic_order": "ferromagnetic"}, "notes_on_the_results": {"notes": ["By Löwdin's projections, Ge1's p orbital along the axis of Vzz holds 1.08 electrons, and the two across it 1.16 each on average; Ge2's p orbital along the axis of Vzz holds 1.00 electrons, and the two across it 1.15 each on average. These counts move charge from anions to cations, so they compare only between sites with like neighbours, and to about 0.03 electron. In our tests an imbalance of under 0.2 electron followed the gradient poorly.", "Where the asymmetry is near 1, Vzz's sign and axis say little."]}, "run_times": {"this_property": ["r²SCAN single point with electric field gradients, 2 runs (12 atoms, spin-polarised): 68 s (480 k-points) and 2.2 min (1,000 k-points) on 16 vCPUs (Intel Xeon).", "r²SCAN single point (12 atoms, 576 k-points, spin-polarised): 1.7 min on 16 vCPUs (Intel Xeon).", "Together these used 81 vCPU-minutes."]}}